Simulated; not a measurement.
{"formula": "K3AsSe4", "space_group": "Pnma", "property": "spin–orbit splittings at the band edges", "method": {"name": "r²SCAN with spin–orbit coupling", "program": "dft", "known_error": "In our tests on 11 semiconductors with no atom heavier than tellurium, r²SCAN's split-off energies were typically 5% under the measured ones (in Carrier and Wei, arXiv:cond-mat/0403409), while its gaps are usually too narrow, and its spin splittings have had only one test against measurement (Sakano et al., arXiv:1205.3005)."}, "notes": ["The bands, and so the gap, were made self-consistent with spin–orbit coupling, with no atom moved.", "The crystal has an inversion, which with time reversal keeps every level twofold, so no band's spins are split.", "The remaining notes are on the crystal's structure and ground state.", "The gap in r²SCAN+rVV10 is typically 20 to 30% too narrow, by our tests."], "caution": "The crystal's structure or ground state is in some doubt; see the notes after the results.", "structure": {"cell": {"a": 9.366, "b": 10.914, "c": 9.734}, "sites": [["K", "4c", 0.1403, 0.25, 0.0861], ["K", "8d", 0.0627, 0.5449, 0.3057], ["As", "4c", 0.2216, 0.25, 0.5244], ["Se", "4c", 0.0031, 0.25, 0.4074], ["Se", "4c", 0.1797, 0.25, 0.7588], ["Se", "8d", 0.1513, 0.5738, 0.9689]], "relaxed_in": "r²SCAN+rVV10", "starting_structure": "a calculated one from the Materials Project"}, "values": {"r²SCAN_gap_without_the_coupling_eV": 1.62, "r²SCAN_gap_with_the_coupling_eV": 1.61, "valence_top_at": "Γ", "conduction_bottom_at": "Γ", "valence_spin_splitting_meV": 0, "valence_spin_splitting_coefficient_α_eV_Å": 0, "conduction_spin_splitting_meV": 0, "conduction_spin_splitting_coefficient_α_eV_Å": 0}, "ground_state": {"method": "r²SCAN+rVV10", "program": "dft", "energy_above_hull_meV_per_atom": 0, "magnetic_order": "none"}, "notes_on_the_results": {"notes": ["Without the coupling, neither edge is a threefold level that lies clear of the other bands, so no split-off energy is given.", "The remaining notes are on the crystal's structure and ground state.", "Learned potentials relaxed some other structures of this formula and put them higher, and DFT didn't calculate them, so one may still be lower."]}, "run_times": {"this_property": ["r²SCAN single point, 2 runs (32 atoms): 15 s (3×3×3 k-mesh) and 15 s (54 k-points) on 16 vCPUs (AMD EPYC).", "r²SCAN single point with band energies, 2 runs (32 atoms, 3×3×3 k-mesh): 18 s (bands at 14 k-points) and 33 s (bands at 46 k-points) on 16 vCPUs (AMD EPYC).", "r²SCAN+SOC single point with band energies (32 atoms, 3×3×3 k-mesh, with a search for the band edges over many further k-points): 69 s on 16 vCPUs (AMD EPYC).", "Together these used 40 vCPU-minutes."]}}